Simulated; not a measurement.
{"formula": "NbVIr2", "space_group": "P4/mmm", "property": "electric field gradients and quadrupole couplings", "method": {"name": "r²SCAN", "program": "dft", "known_error": "These runs use the DFT code's usual PAW data, as the ground state did."}, "notes": ["The gradients are for atoms at rest. Vzz is the tensor's principal value of largest size. A coupling is the size of eQVzz/h, for the isotope's tabulated quadrupole moment Q (Stone, IAEA, INDC(NDS)-0833, 2021).", "Spin–orbit coupling is left out, which can move the gradients at and beside Ir. In our tests it moved some heavy elements' by next to nothing, and Bi's in Bi₂Se₃ by over half.", "The remaining notes are on the crystal's structure and ground state.", "r²SCAN can give a metal moments that are too large, or that the real one lacks, and can choose the wrong order."], "caution": "Some of these results are doubtful; see the notes after them.", "structure": {"cell": {"a": 2.827, "c": 7.396}, "sites": [["Nb", "1a", 0, 0, 0], ["V", "1b", 0, 0, 0.5], ["Ir", "2h", 0.5, 0.5, 0.2736]], "relaxed_in": "r²SCAN", "starting_structure": "a calculated one from the Alexandria database"}, "values": {"sites": {"Nb": {"Vzz_1e21_V_per_m2": -1.9, "asymmetry": 0.14, "isotope": "93Nb", "quadrupole_coupling_size_MHz": 14.7, "highest_NQR_line_MHz": 2.44}, "V": {"Vzz_1e21_V_per_m2": 1.82, "asymmetry": 0.55, "isotope": "51V", "quadrupole_coupling_size_MHz": 2.29, "highest_NQR_line_MHz": 0.474}, "Ir": {"Vzz_1e21_V_per_m2": 7.41, "asymmetry": 0.07, "Vzz_axis": "along c", "isotope": "191Ir", "quadrupole_coupling_size_MHz": 146, "highest_NQR_line_MHz": 73.1}}}, "ground_state": {"method": "r²SCAN", "program": "dft", "energy_above_hull_meV_per_atom": 8, "magnetic_order": "antiferromagnetic"}, "notes_on_the_results": {"notes": ["By Löwdin's projections in the DFT code, Ir's d orbitals hold 7.92 electrons, and dxy + dx²−y² − (dxz + dyz)/2 − dz² is −0.02, with z along the axis of Vzz. These counts move charge from anions to cations, so they compare only between sites with like neighbours, and to about 0.03 electron. A positive imbalance makes Vzz more positive, but uneven p orbitals, which aren't counted, often outweigh it.", "The gradient at Ir is less sure than the known error says.", "At Nb and V, a coarser mesh of k-points may change the gradient by up to a quarter, or by 0.04 × 10²¹ V/m² where it is small.", "The gradients are those of the magnetic state, whose order, uneven filling of the orbitals or slight distortion can give a site a gradient or an asymmetry that the structure's symmetry forbids. Where it makes a site's atoms differ, the largest is given. Vzz runs from +5.39 to +7.41 at Ir. An NQR line leaves out the hyperfine field of that order, which would split it.", "The remaining notes are on the crystal's structure and ground state.", "In its magnetic order, a distortion shifts atoms by up to 0.04 Å, which is averaged out in the structure that is given."]}, "run_times": {"this_property": ["r²SCAN single point with electric field gradients (16 atoms, 768 k-points, spin-polarised): 4.0 min on 16 vCPUs (Intel Xeon).", "r²SCAN single point with electric field gradients on a coarser k-mesh as a check (16 atoms, 390 k-points, spin-polarised): 2.0 min on 16 vCPUs (Intel Xeon).", "r²SCAN single point (16 atoms, 864 k-points, spin-polarised): 1.8 min on 16 vCPUs (AMD EPYC).", "Together these used 2.1 vCPU-hours."]}}